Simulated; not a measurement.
{"formula": "CsBiMnSe3", "space_group": "Cmcm", "property": "magnetocrystalline anisotropy and orbital moments", "method": {"name": "r²SCAN with spin–orbit coupling, in the projected form, by second variation", "program": "dft", "known_error": "On insulators with first-row d³ or high-spin d⁵ ions in our tests, it missed the measured anisotropy by up to 0.35 meV per magnetic atom. On eight of those in the DFT code, second variation missed by up to 0.13 meV, which was half of that crystal's measured value, and gave the wrong sign for one with a tiny anisotropy. r²SCAN has no unique form for spins that can tilt. On 60 random magnets with small cells, in the DFT code but with older PAW data and coarser k-meshes, the spin–orbit part in its multicollinear form, which we trust less, differed from the projected form's by a median of 21%, and had the other sign for 6. In the projected form, second variation came within 10% of self-consistent runs for 56 of the 58 of those that had both."}, "notes": ["In the calculated order, spins are opposed in all of the Mn–Mn pairs at 4.23 Å and in none at 5.77 Å. The real crystal's pattern can be another.", "With so heavy an element, second variation can be a third off a self-consistent result.", "The anisotropy is for 0 K, and includes the dipolar energy. We haven't tested the orbital moments against measurements.", "An element's sites are numbered as they come in the structure.", "The remaining notes are on the crystal's structure and ground state.", "Without spin–orbit coupling, the gap in r²SCAN+rVV10 of a compound of Pb, Bi or Po can be far wider than the real one, as it is in PbTe and Bi₂Te₃.", "With spin–orbit coupling a gap in r²SCAN+rVV10 is usually too narrow, so it needn't be nearer the real one than the gap without.", "r²SCAN+rVV10 can choose the wrong magnetic order, or give one to a crystal that really has none."], "caution": "The crystal's structure or ground state is in some doubt; see the notes after the results.", "values": {"anisotropy_constant_MJ_per_m3": 0.17, "anisotropy_energy_meV_per_magnetic_atom": 0.2, "easy_axis": "[0.10 1 0]", "hard_axis": "c", "direction_is_clear_of_the_known_error": false, "orbital_moments_μB": {"spins along [0.10 1 0]": {"Mn": 0.019, "Se2": 0.005}, "spins along [1 −0.01 0]": {"Mn": 0.017, "Se2": 0.006}}}, "structure": {"cell": {"a": 4.235, "b": 15.793, "c": 11.247}, "sites": [["Cs", "4c", 0, 0.2607, 0.25], ["Bi", "4a", 0, 0, 0], ["Mn", "4c", 0, 0.5404, 0.25], ["Se", "4c", 0, 0.9461, 0.25], ["Se", "8f", 0, 0.3767, 0.5589]], "relaxed_in": "r²SCAN+rVV10", "starting_structure": "a calculated one from the Open Quantum Materials Database"}, "ground_state": {"method": "r²SCAN+rVV10", "program": "dft", "energy_above_hull_meV_per_atom": 28, "magnetic_order": "antiferromagnetic"}, "notes_on_the_results": {"notes": ["Spin–orbit coupling is added to the collinear state by second variation. In r²SCAN the spin moments within atomic spheres are Mn ±4.22, Se2 ±0.04 μB. Without spin–orbit coupling, and on a rough k-mesh, the gap is about 1.2 eV.", "The easiest direction comes out as [0.10 1 0]. Spins along [1 −0.01 0] cost 0.195 meV per magnetic atom more, and along c, the hardest, 0.343. The barrier between the first two is K = 0.166 MJ/m³, to within about 0.002 from the k-points and their smearing. In our tests on insulators semilocal functionals have missed by as much as this K, so which direction is easiest is in some doubt. The order has less symmetry than the crystal, and this is for the domain whose spins are reversed by the shortest step along [1 −1 0] and kept by that along [110].", "In meV per magnetic atom, the energy along [1 −0.01 0] less that along [0.10 1 0] is made of +0.148 from spin–orbit coupling in second variation and +0.047 from the dipolar fields between the atoms (without a sample's shape). Half the change in each element's spin–orbit energy is Cs −0.004, Bi +0.025, Mn +0.089, Se +0.024. That splits what two elements cause together equally between them, and would add up to the first part if second order were exact.", "Orbital moments are means over a site's atoms, projected on orthogonalised (Löwdin) atomic orbitals, in second variation, and positive where parallel to the atom's spin.", "The dipolar part is summed over the spin density of the run without spin–orbit coupling. It leaves out each atom's field on itself, taking an atom to be all the points that lie nearest to it. With touching spheres as the atoms, it would be +0.048 meV per magnetic atom, in place of +0.047.", "In its projected form, r²SCAN sees the spin density only along the direction that is being tested, so a tilt of the spins away from that direction has no exchange field.", "The finest k-mesh has 96 points, with a smearing of 0.05 eV. The directions are compared by their free energies at that smearing. The PAW data and the cutoff, of 528 eV, are the defaults of the DFT code.", "The remaining notes are on the crystal's structure and ground state.", "The ground state's band edges weren't searched for again with spin–orbit coupling, so its gap with that may be too wide."]}, "run_times": {"this_property": ["r²SCAN single point (24 atoms, 12 k-points, spin-polarised): 34 s on 8 vCPUs (Intel Xeon).", "NumPy and SciPy, dipolar sum over the spin density: 26 s on 8 vCPUs (Intel Xeon).", "r²SCAN single point with force-theorem magnetic anisotropy, continued from the converged state, 2 runs (24 atoms, 12 k-points, spin-polarised): 2.8 min and 6.5 min (96-point k-mesh for the non-self-consistent bands) on 8 vCPUs (Intel Xeon).", "Together these used 82 vCPU-minutes."]}}